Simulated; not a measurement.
{"formula": "Y4Mg3Ag", "space_group": "P4/mmm", "property": "magnetic ground state among collinear orders", "method": {"name": "r²SCAN", "program": "dft", "known_error": "On metals with no moment on V to Ni or in an f shell in our tests, it told rightly whether a magnet has a net moment or is an antiferromagnet in 4 of 7, gave moments to 7 of 18 that have no magnetic order, and made weak magnets' moments several times too large. Its competing phases and elements may have used any of our builds. Put on one zero, their energies agreed within 0.13 meV per atom in nine of ten, but about one magnetic run in fifty ended in another state."}, "notes": ["The moments are spins alone, and a site's is that within a sphere whose radius is about 0.4 of its atom's shortest bond.", "A label such as Y1 counts that element's sites, in the structure's order.", "The polarisation is averaged over about 0.1 eV."], "caution": "Some of these results are doubtful; see the notes after them.", "values": {"magnetic_order": "ferromagnetic", "kind_of_order_is_decided_in_this_method": false, "net_moment_μB_per_formula_unit": 0.68, "magnetisation_T": 0.037, "site_moments_μB": {"Y1": 0.12}, "spin_polarisation_at_fermi_level_percent": 2, "list_of_orders": [{"order": "parallel spins", "energy_meV_per_magnetic_atom": 0}, {"order": "no moments", "energy_meV_per_magnetic_atom": 7.3}]}, "structure": {"cell": {"a": 3.73, "c": 15.334}, "sites": [["Y", "2g", 0, 0, 0.1292], ["Y", "2g", 0, 0, 0.386], ["Mg", "1c", 0.5, 0.5, 0], ["Mg", "2h", 0.5, 0.5, 0.255], ["Ag", "1d", 0.5, 0.5, 0.5]], "relaxed_in": "r²SCAN", "starting_structure": "a calculated one from the Alexandria database"}, "ground_state": {"method": "r²SCAN", "program": "dft", "energy_above_hull_meV_per_atom": 6}, "notes_on_the_results": {"notes": ["By their coarse meshes of k-points, the list's energies can be several meV off.", "The magnetic order is undecided, since a rougher run with opposed spins, which are slight within the atomic spheres, ended near or below parallel spins and wasn't followed up. The values are for the lowest of the other states. DFT often gives a metal weak moments that the real one lacks, so this one's may not be real.", "No state is clearly lower than this one, of those found from seven collinear starts. The list's distances and energies, per magnetic atom, are from rougher runs with fewer k-points, on the structure relaxed from parallel spins. With the two compared states relaxed and with the full k-points, the best other state lies 5.5 meV per magnetic atom higher. One rougher run, whose opposed spins are slight within the atomic spheres, ended 1.3 meV per magnetic atom below parallel spins, and isn't counted among the other states. So parallel spins may lead by less or not at all. The atoms that count as magnetic here are half of the Y."]}}